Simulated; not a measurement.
{"material": "amorphous Ge₁₃Se₈₇", "family": "selector and phase-change alloys", "design": {"base": "Se", "second": "Ge", "second_percent": 13, "third": null, "third_percent": 0, "fourth": null, "fourth_percent": 0}, "nominal_atomic_percent": {"Ge": 13.0, "Se": 87.0}, "method": "One cell of this glass, which learned potentials quenched from the melt and DFT then relaxed. One cell's values scatter about the glass's. The melts were cooled under a load, which was chosen to bring six trial glasses near their measured densities. So fast a quench leaves more disorder than a real glass has, and the composition may really crystallise or unmix. VASP then calculated the cells in r²SCAN+rVV10 at one k-point, without spin. A cell counts as relaxed if no force is over 0.15 eV/Å. A learned potential proposes how the ions follow a strain or a field, and directions in which it slides are pinned. That can leave one cell's modulus a fifth too high. The moduli are Voigt's averages, an upper bound. Neighbours are counted within 0.4 Å of the sum of their covalent radii but not across four-membered rings, and their means are over the atoms. The mean bond length averages each kind of bond's median. The formation energy is from the elements' crystals and molecules, whose runs had their own cutoff and k-meshes, with no correction. The electrons' responses are plain r²SCAN's. The spectrum is of independent electrons on a finer mesh, with the empty bands raised by HSE06's shift. Tauc's line is fitted where α is 100,000 to 400,000 per cm. The index is at 1550 nm, from that spectrum alone. The index leaves out the defects' absorption, below the Tauc gap or under 0.25 eV in r²SCAN. A nearly gapless cell's index can be a fifth from the others'.", "check_against_measurements": {"summary": "Against measurements on chalcogenide films and glasses, this method's mean error, and its root-mean-square error in a change, were: density 3% low and 4% (32 cases, and 1 with no value); Young's modulus 14% low and 20% (32 cases); index 7% high and 11% (18 cases); dielectric constant κ 4% high and 24% (8 cases, and 2 with no value); Tauc gap 22% low and 29% (27 cases). Over amorphous materials of all sorts, they were 1% high and 2% for 50 bond lengths, and 1% high and 13% for 53 coordination numbers. Between like materials the Tauc gap did no better than predicting no change. There were too few cases to judge dielectric constant κ. No formation energy or thermal conductivity was compared.", "properties": {"density": {"bar": "met", "least_change_taken_as_resolved": "10%"}, "Young's modulus": {"bar": "missed, with an error in a change of 20%, against a bar of 13% and 44% for predicting no change", "least_change_taken_as_resolved": "22%"}, "refractive index": {"bar": "missed, with an error in a change of 11%, against a bar of 3.5% and 22% for predicting no change", "least_change_taken_as_resolved": "13%"}, "mean bond length": {"bar": "missed, with an error in a change of 2.7% among films, against a bar of 2% and 22% for predicting no change", "least_change_taken_as_resolved": "4%"}, "mean coordination number": {"bar": "missed, with an error in a change of 13% (15% among films), against a bar of 10% and 69% for predicting no change", "least_change_taken_as_resolved": "17%"}}, "failed": {"Tauc gap, between like materials": "an error in a change of 29%, against a bar of 9% and 24% for predicting no change"}}, "atoms_in_the_cell": {"Ge": 13, "Se": 87}, "density_g_per_cm3": 4.098, "youngs_modulus_gpa": 11.675, "mean_coordination": 2.26, "mean_bond_length_angstrom": 2.369, "formation_energy_ev_per_atom": -0.03, "static_dielectric_constant": 7.385, "refractive_index": 2.472, "tauc_gap_ev": 1.817, "bulk_modulus_gpa": 9.884, "shear_modulus_gpa": 4.479, "electronic_dielectric_constant": 6.132, "hse06_gap_between_levels_at_gamma_ev": 2.051, "failures": [], "structure_from_the_learned_potential": {"cubic_cell_side_angstrom": 14.525, "positions_angstrom": {"Ge": [[10.723, 8.318, 2.39], [2.923, 8.691, 10.633], [1.403, 3.869, 8.083], [8.792, 6.519, 8.797], [1.005, 0.519, 12.297], [13.101, 12.701, 11.392], [3.777, 10.969, 8.792], [7.888, 13.929, 0.872], [7.635, 0.631, 12.058], [11.707, 9.609, 10.101], [10.099, 1.28, 0.095], [12.644, 10.981, 3.799], [7.723, 6.633, 1.686]], "Se": [[4.78, 8.804, 4.712], [1.206, 4.837, 2.652], [6.345, 8.391, 10.516], [0.199, 12.984, 13.102], [0.685, 6.646, 5.841], [3.914, 14.053, 2.493], [1.639, 3.936, 12.824], [2.879, 5.235, 14.317], [9.602, 9.968, 8.967], [9.368, 7.241, 11.031], [12.152, 2.333, 0.542], [11.415, 5.342, 6.612], [5.373, 6.955, 1.481], [0.103, 7.054, 9.416], [2.46, 5.324, 6.547], [1.558, 14.429, 2.473], [12.852, 8.176, 1.395], [4.586, 13.883, 6.807], [3.226, 0.221, 11.474], [14.103, 5.328, 4.193], [10.411, 7.411, 7.243], [3.192, 8.728, 8.266], [6.553, 10.804, 6.67], [6.609, 7.397, 8.399], [6.78, 1.721, 6.573], [4.767, 1.633, 1.943], [6.705, 3.498, 0.183], [6.192, 14.405, 13.791], [13.473, 5.488, 13.495], [14.156, 1.082, 10.386], [13.667, 10.059, 8.833], [6.845, 4.009, 11.041], [8.557, 4.916, 0.287], [3.431, 3.104, 9.063], [10.019, 13.414, 14.454], [8.461, 0.267, 5.819], [11.699, 7.279, 10.614], [3.384, 9.406, 0.134], [10.4, 10.256, 3.721], [9.335, 2.2, 12.576], [11.189, 4.223, 8.658], [12.095, 0.361, 11.283], [5.753, 12.676, 5.265], [12.664, 12.626, 5.543], [0.93, 7.743, 11.511], [10.388, 1.49, 6.382], [5.502, 4.45, 12.921], [2.922, 11.039, 11.01], [6.341, 1.802, 10.43], [10.449, 11.347, 7.252], [6.656, 3.318, 4.846], [11.816, 10.868, 12.131], [8.366, 13.119, 11.142], [1.125, 2.006, 14.136], [10.49, 6.254, 3.539], [14.011, 9.148, 4.436], [10.885, 2.612, 4.41], [8.197, 6.472, 4.021], [11.442, 0.657, 3.186], [6.103, 11.532, 8.791], [6.666, 10.708, 0.426], [13.348, 0.011, 4.38], [1.303, 10.433, 5.276], [1.453, 1.887, 3.714], [4.702, 6.68, 3.715], [8.836, 4.152, 8.504], [2.701, 12.486, 7.288], [0.012, 2.229, 7.059], [4.611, 7.34, 11.63], [4.782, 11.169, 13.685], [8.526, 1.445, 1.907], [1.191, 9.938, 14.356], [10.835, 13.261, 8.552], [2.884, 0.822, 9.258], [1.482, 6.637, 1.057], [14.32, 4.733, 9.627], [0.966, 11.526, 1.684], [3.045, 10.121, 3.748], [8.967, 8.465, 0.813], [12.22, 3.613, 13.006], [8.633, 13.939, 8.933], [12.214, 7.498, 13.733], [4.553, 2.972, 3.882], [13.97, 12.383, 9.163], [6.998, 12.215, 2.232], [1.72, 1.104, 5.952], [13.227, 11.977, 1.682]]}}, "structure_relaxed_by_dft": {"cubic_cell_side_angstrom": 14.684, "positions_angstrom": {"Ge": [[10.793, 8.355, 2.416], [3.066, 8.797, 10.807], [1.484, 3.977, 8.131], [8.949, 6.576, 8.885], [1.072, 0.545, 12.396], [13.41, 12.765, 11.539], [3.817, 11.13, 8.984], [7.961, 14.247, 0.876], [7.776, 0.708, 12.188], [11.925, 9.685, 10.216], [10.203, 1.417, 0.07], [12.807, 11.082, 3.802], [7.784, 6.668, 1.672]], "Se": [[4.766, 8.812, 4.685], [1.277, 4.902, 2.662], [6.598, 8.42, 10.733], [0.4, 13.118, 13.222], [0.608, 6.655, 5.876], [3.948, 14.25, 2.583], [1.596, 3.998, 12.95], [2.889, 5.321, 14.426], [9.772, 10.061, 9.177], [9.598, 7.279, 11.099], [12.279, 2.436, 0.512], [11.456, 5.306, 6.597], [5.436, 7.006, 1.414], [0.174, 7.178, 9.567], [2.475, 5.448, 6.568], [1.573, 14.626, 2.557], [12.926, 8.196, 1.398], [4.572, 13.948, 6.868], [3.287, 0.386, 11.511], [14.288, 5.304, 4.181], [10.507, 7.406, 7.256], [3.34, 8.85, 8.446], [6.487, 10.842, 6.842], [6.752, 7.483, 8.564], [6.802, 1.703, 6.72], [4.787, 1.666, 2.062], [6.772, 3.548, 0.086], [6.294, 0.023, 13.922], [13.599, 5.558, 13.614], [14.306, 1.076, 10.543], [13.858, 10.193, 8.909], [6.823, 4.043, 11.132], [8.586, 5.02, 0.162], [3.522, 3.185, 9.075], [10.107, 13.702, 14.653], [8.47, 0.285, 5.871], [11.938, 7.331, 10.651], [3.398, 9.577, 0.084], [10.578, 10.272, 3.813], [9.508, 2.276, 12.655], [11.309, 4.217, 8.663], [12.328, 0.227, 11.506], [5.749, 12.695, 5.356], [12.733, 12.757, 5.525], [1.113, 7.704, 11.646], [10.414, 1.468, 6.467], [5.474, 4.412, 13.004], [2.9, 11.146, 11.192], [6.474, 1.809, 10.519], [10.549, 11.461, 7.453], [6.595, 3.334, 5.037], [12.163, 10.905, 12.272], [8.348, 13.299, 11.254], [1.18, 2.045, 14.247], [10.551, 6.235, 3.489], [14.174, 9.233, 4.434], [10.955, 2.648, 4.532], [8.254, 6.387, 3.99], [11.538, 0.737, 3.224], [6.147, 11.689, 8.95], [6.642, 10.998, 0.554], [13.441, 14.676, 4.389], [1.333, 10.371, 5.373], [1.377, 1.901, 3.784], [4.694, 6.71, 3.618], [8.939, 4.195, 8.645], [2.693, 12.591, 7.457], [0.047, 2.337, 7.162], [4.777, 7.463, 11.802], [4.802, 11.369, 13.867], [8.621, 1.623, 1.887], [1.156, 10.033, 14.607], [10.908, 13.43, 8.681], [2.943, 0.904, 9.268], [1.476, 6.675, 1.01], [14.553, 4.849, 9.67], [0.952, 11.65, 1.736], [3.055, 10.152, 3.785], [9.009, 8.57, 0.879], [12.384, 3.652, 13.1], [8.68, 14.082, 9.049], [12.326, 7.539, 13.882], [4.512, 2.937, 4.058], [14.145, 12.502, 9.259], [6.97, 12.61, 2.274], [1.698, 1.134, 6.044], [13.362, 12.109, 1.688]]}}, "run_times": ["melt and quench on a learned NEP in LAMMPS, and an anneal on PET-MAD-S 1.6, 6 runs (100 atoms): 1,017 to 1,176 s each on 4 vCPUs (AMD EPYC).", "r²SCAN+rVV10 relaxation in VASP, 6 runs (100 atoms): 419 to 1,394 s each on 16 vCPUs (AMD EPYC, Intel Xeon).", "r²SCAN response to a field in VASP, 4 runs (100 atoms): 1,556 to 2,713 s each on 16 vCPUs (AMD EPYC, Intel Xeon).", "r²SCAN+rVV10 force constants in VASP, 4 runs (100 atoms): 527 to 713 s each on 16 vCPUs (AMD EPYC).", "r²SCAN+rVV10 elastic constants in VASP, 6 runs (100 atoms): 712 to 1,462 s each on 16 vCPUs (AMD EPYC, Intel Xeon).", "HSE06 levels in VASP, 4 runs (100 atoms): 146 to 240 s each on 16 vCPUs (AMD EPYC, Intel Xeon).", "r²SCAN optical spectrum in VASP, 4 runs (100 atoms): 519 to 1,021 s each on 16 vCPUs (AMD EPYC)."]}